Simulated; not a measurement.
{"material": "amorphous SiO₂/largely crystalline HfO₂ with an oxide layer of 75% Al and 25% Sc", "family": "dipole layers between amorphous silica and largely crystalline hafnia", "design": {"dopant": "Sc", "codopant": "Al", "share": 75}, "added_cations_1e14_per_cm2": {"Al": 5.44, "Sc": 1.81}, "method": "Learned potentials made this structure. NEP89 quenched the two films, and PET-MAD relaxed them, and then, with every mass set to 25 u, melted the middle of the stack at 5000 K, held it at 3200 K for 4.5 ps, cooled it to 1400 K in 9 ps and then to 100 K, and relaxed it. r²SCAN at 500 eV (PAW, Γ point, dipole correction) then relaxed it for up to 12 steps, towards 0.12 eV/Å. Atoms tagged 0 stayed where the potentials put them, and those tagged 2 moved as one body. The undoped stacks' and crystalline oxides' values were calculated beforehand in the DFT code, with the same PAW files. A threshold shift is the vacuum step of a blank, which is the same stack with a layer of HfO₂, less this stack's.", "check_against_measurements": "This method missed its check: for six elements, differences between mean shifts were 0.32 V off, where 0.25 was allowed and predicting no change gives 0.44. That supports a large change's direction, and not its size. The other quantities are unchecked. Measured with Al alone, in other stacks: +40 mV for each 10¹⁴/cm² (Suarez-Segovia et al., IEEE Electron Device Letters), and +0.12 V for 0.56 nm of its oxide (Zheng et al., IEEE Transactions on Electron Devices, 2022). Measured with Sc alone, in other stacks: −0.05 V for a whole film of its oxide, with fixed charge taken out (Adachi et al., ECS Transactions 11(4), 157, 2007).", "limits": "There is no silicon channel, gate metal or fixed charge, and the layer was put at the interface by hand. The potentials have no explicit long-range electrostatics. PET-MAD's energies favour large dipoles more than r²SCAN's do, so it probably exaggerates differences between layers. The slab's free faces can set its gap. The melt's height is fixed by an assumed volume for each oxide, which the added thickness mostly repeats.", "note": "This is one small glass. Its step scatters from glass to glass by 0.6 to 1.2 V, depending on the layer, so only the mean of many is a prediction. A state's shares are as the DFT code divides it among the atoms, and another division would give other shares.", "zero_of_the_shifts": "The blank only adds HfO₂ to HfO₂, which should shift nothing, yet its vacuum step lies 0.26 ± 0.05 V from that of the stack with no layer, for an unknown cause. So the zero of these shifts is unsure by about that much, and those from the blank were mostly more negative than the measured ones.", "threshold_shift_of_all_cells_V": {"mean": 0.098, "standard_error": 0.076, "cells": 128, "mean_from_the_stack_with_no_layer": 0.363}, "r2SCAN": {"vacuum_step_hafnia_less_silica_eV": -1.495, "slab_gap_eV": 4.194, "highest_filled_state_shares": {"O": 0.95, "Si": 0.01, "Hf": 0.02, "Al": 0.02, "Sc": 0.0}, "lowest_empty_state_shares": {"O": 0.37, "Si": 0.0, "Hf": 0.54, "Al": 0.0, "Sc": 0.08}, "threshold_shift_V": -0.504, "largest_force_left_eV_per_angstrom": 0.061, "dopants": {"Al": {"effective_coordination_number": 4.45, "oxygen_bond_angstrom": 1.806, "share_of_its_oxygens_on_Si": 0.2, "share_of_its_oxygens_on_Hf": 0.84}, "Sc": {"effective_coordination_number": 5.77, "oxygen_bond_angstrom": 2.131, "share_of_its_oxygens_on_Si": 0.25, "share_of_its_oxygens_on_Hf": 0.92}}, "Si_O_Si_bridges": 42, "oxygens_on_one_Si": 11, "O_O_bonds": 0}, "HSE06_on_that_structure": {"vacuum_step_hafnia_less_silica_eV": -1.609, "slab_gap_eV": 5.26}, "structure_from_the_learned_potentials": {"cell_angstrom": [10.5, 10.5, 28.0], "elements": "O O O O Si O O Si O O O Si O O Si O O Si O O O O O O O O O O Si O Si O Si O O Si O Si O O O O Si O Si O O Si O O Si Si Si O O Si O O O O O Si Si O Si Si O Si Si Si O O O O O O O O O O O Hf Hf O Hf Hf O O O O O O O O O O O O O Hf O Hf O Hf O O O Hf O O O O Hf O O O O O Hf O Hf O Hf Hf Hf Hf Hf Hf Hf Hf O O O Hf Hf O O Hf O O O Hf O Hf O O Al O O Al Sc Al O Al Al O O O O Sc O O O Al", "tags": "10111101010011110011001101001001100010001001010101010111000000010100100111211111222121211122212122222212121112221111221211211111212212222222111211111111111111111111", "positions_angstrom": [[1.393, 1.753, 9.972], [8.316, 8.392, 5.333], [2.921, 3.663, 11.005], [0.804, 7.58, 13.494], [2.073, 0.808, 13.646], [7.936, 4.358, 12.994], [6.318, 6.711, 5.155], [2.784, 2.086, 10.834], [1.421, 1.264, 5.409], [6.117, 0.228, 10.45], [6.534, 1.057, 5.834], [5.37, 5.598, 5.846], [3.925, 9.499, 9.993], [4.216, 5.46, 9.719], [8.506, 8.961, 11.329], [3.06, 0.396, 14.902], [9.181, 1.003, 5.475], [1.27, 0.757, 8.706], [1.287, 10.042, 13.019], [6.852, 2.352, 11.776], [0.269, 9.429, 5.609], [5.67, 9.144, 5.641], [6.066, 6.333, 14.043], [3.0, 7.488, 8.719], [2.613, 5.385, 7.45], [5.438, 4.494, 11.776], [7.86, 4.992, 8.011], [8.038, 2.604, 7.191], [3.946, 4.902, 11.258], [3.978, 0.631, 5.609], [2.709, 4.539, 6.065], [7.5, 8.031, 12.243], [2.566, 8.671, 9.742], [3.137, 3.019, 6.362], [5.168, 0.045, 7.907], [8.206, 8.943, 8.234], [1.386, 9.701, 9.232], [0.126, 0.5, 5.992], [1.202, 4.577, 5.473], [2.591, 0.856, 7.779], [2.82, 1.431, 12.322], [9.595, 8.329, 7.655], [6.825, 8.054, 5.916], [3.258, 5.764, 12.435], [2.78, 1.459, 6.278], [4.028, 1.599, 9.909], [8.992, 4.563, 5.671], [7.326, 7.29, 13.675], [10.44, 6.802, 5.681], [6.755, 8.519, 14.73], [10.389, 5.257, 6.154], [0.937, 8.648, 12.285], [3.793, 6.082, 8.29], [10.046, 8.619, 11.486], [9.389, 4.95, 10.379], [6.867, 0.751, 11.794], [3.939, 5.173, 5.178], [8.042, 10.459, 7.668], [7.034, 8.044, 7.545], [0.086, 0.824, 7.604], [4.993, 6.322, 7.247], [9.786, 8.22, 6.04], [7.77, 4.099, 6.661], [8.096, 8.71, 9.792], [9.235, 4.966, 8.88], [4.812, 0.235, 9.503], [6.305, 4.276, 6.003], [5.329, 0.082, 6.284], [6.547, 3.686, 12.63], [7.97, 1.132, 6.556], [10.423, 5.112, 7.788], [2.058, 8.177, 11.207], [7.772, 4.962, 18.16], [9.931, 0.232, 19.18], [5.781, 7.102, 22.791], [9.882, 6.887, 19.178], [4.777, 8.884, 16.814], [4.567, 7.113, 19.104], [4.646, 0.048, 19.177], [2.497, 2.36, 17.029], [8.543, 1.851, 21.029], [1.823, 8.848, 22.417], [4.41, 0.099, 21.318], [2.097, 3.601, 19.197], [9.657, 3.601, 21.318], [5.83, 5.474, 18.454], [5.822, 5.346, 20.835], [1.348, 6.908, 15.93], [7.051, 7.305, 18.703], [7.176, 10.321, 18.467], [8.223, 7.097, 22.844], [2.971, 0.099, 22.842], [3.294, 5.349, 21.03], [3.763, 6.99, 15.013], [0.53, 7.101, 22.789], [9.872, 3.551, 19.225], [5.781, 3.598, 22.793], [0.573, 8.847, 20.832], [2.971, 3.598, 22.845], [1.823, 5.348, 22.417], [8.222, 0.098, 22.842], [7.075, 8.848, 22.419], [0.233, 4.716, 14.31], [1.824, 1.846, 22.418], [1.8, 7.294, 18.735], [0.572, 5.349, 20.831], [7.652, 2.334, 17.822], [0.864, 9.133, 18.618], [5.48, 6.374, 16.636], [3.294, 1.85, 21.029], [8.545, 8.848, 21.028], [8.543, 5.35, 21.027], [8.847, 0.425, 17.369], [10.062, 9.319, 17.035], [2.956, 5.29, 17.632], [2.24, 9.138, 17.035], [8.222, 3.6, 22.845], [5.821, 1.841, 20.836], [4.77, 5.005, 15.069], [0.571, 1.84, 20.833], [3.346, 0.349, 16.861], [10.165, 1.994, 17.074], [7.074, 1.847, 22.42], [5.743, 8.804, 18.707], [3.0, 7.266, 17.016], [1.037, 5.37, 18.771], [0.878, 2.047, 18.771], [10.083, 7.904, 15.326], [4.408, 3.6, 21.322], [6.019, 1.568, 18.757], [2.971, 7.098, 22.843], [5.822, 8.846, 20.835], [1.988, 0.362, 18.652], [9.66, 0.1, 21.316], [7.074, 5.348, 22.42], [3.294, 8.849, 21.028], [0.531, 3.601, 22.787], [4.409, 7.101, 21.319], [5.781, 0.1, 22.791], [0.53, 0.099, 22.789], [5.807, 3.441, 14.145], [1.134, 3.419, 15.545], [8.731, 6.614, 14.107], [9.66, 7.099, 21.316], [1.068, 1.892, 14.318], [6.437, 0.294, 13.278], [8.948, 4.812, 14.317], [8.364, 3.815, 15.733], [8.339, 0.044, 11.639], [5.356, 7.747, 15.477], [6.674, 2.546, 15.843], [7.592, 10.1, 14.39], [0.187, 4.516, 17.128], [8.531, 6.597, 18.129], [8.991, 3.666, 17.53], [9.17, 9.385, 14.382], [5.138, 1.38, 16.977], [5.162, 3.957, 16.751], [2.846, 4.352, 14.961], [2.008, 6.071, 13.98], [7.661, 0.742, 15.72], [8.92, 6.964, 16.533], [4.857, 3.528, 19.128], [3.487, 3.62, 17.912]]}, "structure_after_r2SCAN": {"cell_angstrom": [10.5, 10.5, 28.0], "elements": "O O O O Si O O Si O O O Si O O Si O O Si O O O O O O O O O O Si O Si O Si O O Si O Si O O O O Si O Si O O Si O O Si Si Si O O Si O O O O O Si Si O Si Si O Si Si Si O O O O O O O O O O O Hf Hf O Hf Hf O O O O O O O O O O O O O Hf O Hf O Hf O O O Hf O O O O Hf O O O O O Hf O Hf O Hf Hf Hf Hf Hf Hf Hf Hf O O O Hf Hf O O Hf O O O Hf O Hf O O Al O O Al Sc Al O Al Al O O O O Sc O O O Al", "tags": "10111101010011110011001101001001100010001001010101010111000000010100100111211111222121211122212122222212121112221111221211211111212212222222111211111111111111111111", "positions_angstrom": [[1.437, 1.765, 9.953], [8.316, 8.392, 5.333], [2.982, 3.665, 10.948], [0.859, 7.447, 13.303], [2.17, 0.685, 13.459], [8.05, 4.288, 12.734], [6.318, 6.711, 5.155], [2.853, 2.087, 10.759], [1.421, 1.264, 5.409], [6.168, 0.124, 10.358], [6.534, 1.057, 5.834], [5.37, 5.598, 5.846], [3.891, 9.536, 9.996], [4.173, 5.555, 9.749], [8.604, 8.903, 11.262], [3.152, 0.28, 14.698], [9.181, 1.003, 5.475], [1.27, 0.757, 8.706], [1.45, 9.902, 12.795], [7.005, 2.245, 11.582], [0.269, 9.429, 5.609], [5.67, 9.144, 5.641], [6.13, 6.304, 13.81], [3.053, 7.546, 8.578], [2.613, 5.385, 7.45], [5.638, 4.378, 11.411], [7.86, 4.992, 8.011], [8.038, 2.604, 7.191], [4.093, 4.821, 11.209], [3.978, 0.631, 5.609], [2.709, 4.539, 6.065], [7.58, 7.963, 12.107], [2.589, 8.655, 9.65], [3.137, 3.019, 6.362], [5.168, 0.045, 7.907], [8.206, 8.943, 8.234], [1.389, 9.698, 9.227], [0.126, 0.5, 5.992], [1.202, 4.577, 5.473], [2.591, 0.856, 7.779], [2.953, 1.378, 12.205], [9.595, 8.329, 7.655], [6.825, 8.054, 5.916], [3.637, 5.499, 12.607], [2.78, 1.459, 6.278], [4.114, 1.632, 9.844], [8.992, 4.563, 5.671], [7.436, 7.212, 13.52], [10.44, 6.802, 5.681], [6.872, 8.438, 14.565], [10.389, 5.257, 6.154], [1.024, 8.514, 12.112], [3.793, 6.082, 8.29], [10.142, 8.549, 11.311], [9.423, 4.956, 10.375], [6.931, 0.659, 11.67], [3.939, 5.173, 5.178], [8.042, 10.459, 7.668], [7.034, 8.044, 7.545], [0.086, 0.824, 7.604], [4.993, 6.322, 7.247], [9.786, 8.22, 6.04], [7.77, 4.099, 6.661], [8.099, 8.683, 9.766], [9.235, 4.966, 8.88], [4.828, 0.222, 9.479], [6.305, 4.276, 6.003], [5.329, 0.082, 6.284], [6.683, 3.609, 12.361], [7.97, 1.132, 6.556], [10.423, 5.112, 7.788], [2.123, 7.97, 11.05], [7.825, 4.868, 17.83], [10.012, 0.16, 18.852], [5.851, 7.026, 22.446], [9.956, 6.807, 18.841], [4.882, 8.815, 16.522], [4.616, 7.066, 18.747], [4.728, -0.028, 18.816], [2.58, 2.243, 16.75], [8.614, 1.775, 20.684], [1.894, 8.772, 22.072], [4.48, 0.023, 20.973], [2.18, 3.531, 18.868], [9.728, 3.525, 20.973], [5.878, 5.376, 18.125], [5.892, 5.269, 20.49], [1.4, 6.805, 15.756], [7.109, 7.185, 18.457], [7.279, 10.238, 18.128], [8.293, 7.021, 22.498], [3.041, 0.022, 22.497], [3.365, 5.273, 20.685], [3.782, 6.952, 14.781], [0.6, 7.024, 22.444], [9.933, 3.444, 18.893], [5.851, 3.522, 22.448], [0.643, 8.771, 20.487], [3.042, 3.522, 22.5], [1.893, 5.272, 22.072], [8.292, 0.022, 22.496], [7.146, 8.771, 22.074], [0.32, 4.591, 14.044], [1.894, 1.77, 22.072], [1.896, 7.226, 18.486], [0.642, 5.273, 20.486], [7.755, 2.251, 17.511], [0.96, 9.049, 18.313], [5.495, 6.301, 16.343], [3.364, 1.774, 20.684], [8.616, 8.772, 20.683], [8.613, 5.273, 20.682], [8.958, 0.361, 17.053], [10.188, 9.272, 16.714], [3.059, 5.226, 17.378], [2.359, 9.043, 16.78], [8.292, 3.524, 22.5], [5.892, 1.764, 20.49], [4.758, 4.949, 14.692], [0.641, 1.764, 20.488], [3.465, 0.246, 16.652], [10.284, 1.925, 16.736], [7.144, 1.771, 22.074], [5.873, 8.732, 18.376], [3.175, 7.2, 16.83], [1.132, 5.308, 18.434], [0.984, 1.978, 18.457], [10.166, 7.833, 15.116], [4.479, 3.524, 20.976], [6.125, 1.493, 18.423], [3.042, 7.022, 22.498], [5.892, 8.77, 20.49], [2.077, 0.277, 18.387], [9.73, 0.023, 20.971], [7.144, 5.272, 22.074], [3.364, 8.772, 20.683], [0.601, 3.524, 22.442], [4.48, 7.024, 20.973], [5.852, 0.024, 22.446], [0.6, 0.023, 22.444], [5.873, 3.395, 13.828], [1.143, 3.246, 15.3], [8.83, 6.499, 13.89], [9.73, 7.023, 20.971], [1.095, 1.723, 14.072], [6.44, 0.216, 13.132], [9.051, 4.716, 14.054], [8.454, 3.713, 15.438], [8.421, -0.021, 11.597], [5.411, 7.662, 15.175], [6.739, 2.47, 15.516], [7.685, 10.008, 14.142], [0.229, 4.452, 16.821], [8.575, 6.497, 17.846], [9.061, 3.59, 17.226], [9.252, 9.269, 14.091], [5.265, 1.308, 16.645], [5.198, 3.877, 16.398], [2.846, 4.236, 14.837], [2.012, 5.953, 13.903], [7.809, 0.701, 15.408], [8.905, 6.976, 16.275], [4.938, 3.433, 18.783], [3.586, 3.546, 17.536]]}, "run_times": ["melt and quench of 2 cells with the learned potential PET-MAD, 64 runs (164 atoms): 2,439 to 7,395 s each on 4 vCPUs (AMD EPYC, Intel Xeon).", "r²SCAN relaxation, 128 runs (164 atoms): 96 to 941 s each on 16 vCPUs (AMD EPYC, Intel Xeon).", "HSE06 single point, 4 runs (164 atoms): 360 to 808 s each on 16 vCPUs (AMD EPYC, Intel Xeon)."]}